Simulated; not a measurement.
{"formula": "PbPa2F11", "space_group": "Ibam", "property": "relaxed structure and formation energy", "method": {"name": "r²SCAN", "program": "dft", "known_error": "On compounds of Pa to Cm in our tests, with or without rVV10, it missed over 50 measured formation enthalpies by 0.07 to 0.08 eV per atom and 147 volumes by 2.2% on average. Its competing phases and elements may have used any of our builds. Put on one zero, their energies agreed within 0.13 meV per atom in nine of ten, but about one magnetic run in fifty ended in another state."}, "notes": ["A learned potential took the relaxation's first steps, and DFT finished it. No distortion of lower symmetry was looked for, except any that an order of spins or orbitals brings, so the crystal may be unstable against one.", "The values with spin–orbit coupling rest on a further run, with no atom moved and the spins started along c. All the others leave it out. With Pa to Cm we haven't tested the coupling's effect on the formation energy against measurement, and it can differ much between functionals and between programs.", "The hull is built from a list of measured and predicted phases of these elements, in the same method. Most of those were relaxed by a learned potential and then loosely by DFT, which in a few left the potential's cell as it was.", "In our tests the cohesive energies of Th to Cm missed by up to 1 eV per atom.", "Without spin–orbit coupling, which lowers free atoms of Tl, Pb, Bi and Po, the cohesive energy is too high.", "The states at the Fermi level are averaged over about 0.1 eV.", "A label such as F1 counts that element's sites, in the structure's order.", "The formation energy is relative to fcc Pb, tetragonal Pa and F₂ molecules.", "Our list of phases has no other structure of this formula, so none was compared.", "Few compounds of Pa have been made, so a missing competing phase is likelier than usual.", "A partly filled 5f shell has several states in r²SCAN, and a calculation can end in one that is up to 0.1 eV per atom above the lowest, with another gap and another ranking of the magnetic orders.", "The moments on protactinium are the spins alone, without the orbital moment, which opposes the spin and is usually as large or larger. The real moments on protactinium, and their order, may be quite different, or they may vanish.", "Protactinium has no stable isotope, so this crystal is radioactive.", "r²SCAN can give a metal moments that are too large, or that the real one lacks, and can choose the wrong order."], "caution": "Some of these results are doubtful; see the notes after them.", "structure": {"cell": {"a": 8.542, "b": 10.661, "c": 11.596}, "sites": [["Pb", "4a", 0, 0, 0.25], ["Pa", "8j", 0.1457, 0.3189, 0], ["F", "4d", 0.5, 0, 0], ["F", "8j", 0.1297, 0.7157, 0], ["F", "16k", 0.0962, 0.1877, 0.1354], ["F", "16k", 0.2346, 0.0749, 0.3702]], "relaxed_in": "r²SCAN", "before_relaxation": {"source": "a calculated one from the Alexandria database", "space_group": "Ibam", "cell": {"a": 8.611, "b": 10.721, "c": 11.744}, "sites": [["Pb", "4a", 0, 0, 0.25], ["Pa", "8j", 0.1463, 0.319, 0], ["F", "4d", 0.5, 0, 0], ["F", "8j", 0.1305, 0.7163, 0], ["F", "16k", 0.0955, 0.1887, 0.1347], ["F", "16k", 0.2356, 0.0746, 0.3708]]}}, "values": {"formation_energy_eV_per_atom": -3.766, "energy_above_hull_meV_per_atom": 25, "cohesive_energy_eV_per_atom": 5.57, "band_gap_eV": 0.0, "states_at_fermi_level_per_eV_per_atom": 0.56, "unenhanced_sommerfeld_coefficient_mJ_per_K2_per_mol_of_atoms": 1.32, "density_g_per_cm3": 5.52, "volume_Å3_per_atom": 18.86, "magnetic_order": "ferromagnetic", "kind_of_order_is_decided_in_this_method": false, "net_moment_μB_per_formula_unit": 1.0, "formation_energy_with_spin_orbit_eV_per_atom": -3.749, "band_gap_with_spin_orbit_eV": 0.0, "states_at_fermi_level_with_spin_orbit_per_eV_per_atom": 0.58, "dimensions_of_bonding": 3, "is_polar": false, "nearest_neighbours_Å": {"Pa–F": 2.14, "Pb–F": 2.54}, "neighbours": {"Pb": "8 F (4 at 2.54 and 4 at 2.57 Å) [PbF₈ square antiprism]", "Pa": "7 F at 2.14 to 2.38 Å", "F1": "2 Pa at 2.30 Å (180° apart)", "F2": "2 Pa at 2.21 and 2.38 Å (159° apart)", "F3": "1 Pa at 2.14 Å and 1 Pb at 2.54 Å", "F4": "1 Pa at 2.14 Å and 1 Pb at 2.57 Å"}, "lowest_mixture_of_other_formulas": [{"formula": "Pa2F9", "space_group": "I-43m", "share_of_atoms": 0.786, "formation_energy_eV_per_atom": -4.128, "structure_is_by_analogy": true}, {"formula": "PbF2", "space_group": "Fm-3m", "share_of_atoms": 0.214, "formation_energy_eV_per_atom": -2.557, "structure_is_from": "the Materials Project"}], "energy_above_that_mixture_meV_per_atom": 25}, "notes_on_the_results": {"notes": ["Through its 8 F, Pb shares corners with 8 Pa. Through its 7 F, Pa shares corners with 4 Pb and 3 Pa.", "The relaxed crystal is itself among the listed phases, one from Alexandria.", "The magnetic order is undecided, since the lowest states are too close to rank with confidence.", "Any gap is under 0.05 eV. Its Fermi level lies less than 0.1 eV above a gap of about 3.5 eV, with 2 electrons between them for every 28 atoms, and less than 0.1 eV below a gap of about 0.7 eV, with 2 holes between them for every 28 atoms. r²SCAN puts the filled 5f levels of protactinium too high and the empty ones too low, which can close a gap, and then makes its magnetic order unreliable. Such salts are usually insulators, so the real crystal may well have a gap."]}, "run_times": {"relaxation_and_ground_state": ["The learned potential PET-MAD, first guess at the structure, which DFT may not use (28 atoms): 15 s on 4 vCPUs (AMD EPYC).", "r²SCAN single point, 13 runs (spin-polarised): from 11 s (28 atoms, 3×3×3 k-mesh) to 2.1 min (112 atoms, 16 k-points, light settings) on 16 vCPUs (Intel Xeon), summing to 6.2 min.", "r²SCAN single point (28 atoms, 45 k-points, light settings): 20 s on 4 vCPUs (Intel Xeon).", "r²SCAN relaxation, 3 runs (spin-polarised): from 55 s (28 atoms, 192 k-points, 2 steps) to 68 s (28 atoms, 96 k-points, 8 steps) on 16 vCPUs (Intel Xeon), summing to 3.0 min.", "r²SCAN single point with band energies, 2 runs (28 atoms, 192 k-points, spin-polarised): 27 s (bands at 23 k-points) and 1.9 min (bands at 90 k-points) on 16 vCPUs.", "r²SCAN single point with density of states (28 atoms, 45 k-points, 360-point k-mesh for the density of states, spin-polarised): 40 s on 16 vCPUs (AMD EPYC).", "r²SCAN+SOC single point with density of states (28 atoms, 45 k-points, 360-point k-mesh for the density of states): 8.8 min on 16 vCPUs (AMD EPYC).", "Together these used 5.6 vCPU-hours."]}}